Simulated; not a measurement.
{"formula": "LiRh2Ge", "space_group": "Fm-3m", "property": "plasma frequency and Fermi velocity", "method": {"name": "r²SCAN", "program": "The DFT code and BoltzTraP2 26.3.1", "known_error": "In our tests on 28 metals, its plasma frequencies missed the measured ones by 13% in the median and were mostly too high, most of all in the magnets Fe and FeSn, at 1.7 and 2.6 times the measured."}, "notes": ["BoltzTraP2 interpolated the bands from 145 irreducible k-points. The sums over the Fermi surface are at 300 K, without spin–orbit coupling. The plasma frequency is Drude's, unscreened. All electrons are taken to have one mean free path λ, which isn't calculated. Correlations that make electrons heavier are left out."], "structure": {"cell": {"a": 5.86}, "sites": [["Li", "4a", 0, 0, 0], ["Rh", "8c", 0.25, 0.25, 0.25], ["Ge", "4b", 0.5, 0.5, 0.5]], "relaxed_in": "r²SCAN", "starting_structure": "a calculated one from the Materials Project"}, "values": {"plasma_frequency_eV": 6.33, "rms_fermi_velocity_1e5_m_per_s": 8.76, "resistivity_times_mean_free_path_1e-16_ohm_m2": 10.9}, "ground_state": {"method": "r²SCAN", "program": "dft", "energy_above_hull_meV_per_atom": 0, "magnetic_order": "none"}, "notes_on_the_results": {"notes": ["On their own k-mesh, these sums have 0.25 states per eV and atom at the Fermi level."]}, "run_times": {"this_property": ["r²SCAN single point with band energies, 3 runs (4 atoms, 1,024 k-points): from 8 s (bands at 56 k-points) to 11 s (bands at 320 k-points) on 4 vCPUs (AMD EPYC), summing to 29 s.", "BoltzTraP2, band interpolation and Boltzmann transport, 2 runs (4 atoms, 3 bands): 7 s (56 irreducible k-points) and 8 s (145 irreducible k-points) on 4 vCPUs (AMD EPYC).", "Together these used 2.9 vCPU-minutes."]}}